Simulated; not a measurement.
{"material": "amorphous Al₀.₇Ti₀.₃O₁.₆₅ on AlGaAs₂", "family": "amorphous insulators on silicon, germanium and other cubic channels", "design": {"channel": "AlGaAs2", "host": "Al", "guest": "Ti", "share": 0.3, "nitrogen": 0}, "what": "one periodic stack of amorphous Al₀.₇Ti₀.₃O₁.₆₅ and AlGaAs₂(001), with two interfaces", "formula": "Al64Ga24Ti17As40O106", "method": "A stack is periodic, with two abrupt interfaces on AlGaAs₂(001), and has no native oxide, interlayer, hydrogen or fixed charge. Both of the channel's faces end in Al and Ga. The insulator has just enough extra anions to take the electrons of the faces' cut bonds. The channel is an unstrained, ordered cell of eight atoms, and not a random alloy. The insulator was melted and quenched between the faces by the learned potential PET-MAD, with every mass set to 25 u, under restraints that keep the channel whole, its back bonds free of anions, the anions apart and the film unpolarised. Then r²SCAN relaxed it for up to about eight steps at one k-point, with the channel's inner planes held, and lined up the two sides by the potentials at their atoms. The insulator's edges are medians over 6 cells of the glass alone, which PET-MAD quenched and r²SCAN relaxed. They are from PBE0 with 1/ε∞ of exact exchange, in one snapshot of PET-MAD's zero-point and 300 K vibrations. The channel's edges are HSE06's at r²SCAN's lattice, with the valence edge raised as spin–orbit coupling raises r²SCAN's. The code is our DFT code, but for the channel's lattice and spin–orbit shift and the glass's ε∞, which are VASP's.", "check_against_measurements": {"summary": "This method failed its check, against internal photoemission from one group on 12 channels and photoemission from seven groups on silicon. Between channels, a change in the insulator's conduction edge over the channel's valence edge was 0.68 eV off (root mean square), where 0.5 was allowed and predicting no change gives 0.70. A change of insulator was 0.69 eV off for electrons, against 0.64, and 0.87 for holes, against 0.92. Without silica, both were about twice as far off as predicting no change. Against internal photoemission, the conduction edges of insulators other than silica lay 0.5 eV too low on silicon, on average, and 0.5 eV too high on germanium. Barriers for holes were 0.7 eV too high on average, and Al₂O₃'s and HfO₂'s on silicon 0.9 to 2.3 eV too high. Nine of the alloy channels weren't compared, SiGe among them. The channel's gap, which the barrier for electrons subtracts, is unchecked, as are the density, the permittivity and the bonds.", "properties": {}}, "caveats": ["The potential feels no long-range field, and it sets where the ions near the interface end up, and so the interface's dipole. Melting eight pairs again in r²SCAN moved their mean barriers by up to 0.7 eV, and the standard errors leave that out.", "A stack has a gap if r²SCAN gives it over 0.3 eV at its one k-point. The others are averaged in, and the mean is unsound if they are the majority.", "By our own rule, a cell is partly crystallised if its cations' strongest Bragg peak is over half a perfect crystal's. Glassy ones have 0.15 to 0.4 of it, and some lie between.", "The hybrid's gaps of these glasses can miss those of real films by about 2 eV either way. Silica's is 9.9 eV against a measured 8.9 (Afanas'ev and Stesmans, 2000)."], "this_stack": {"electron_barrier_ev": 0.565, "hole_barrier_ev": 3.757, "r2scan_gap_at_one_k_point_ev": 0.955}, "mean_of_all_stacks": {"electron_barrier_ev": 0.657, "hole_barrier_ev": 3.669, "percent_with_a_gap": 100.0}, "partly_crystallised": false, "strongest_bragg_peak_of_the_cations": 0.199, "mean_atom_of_the_channel_faces": {"bonds_to_insulator_anions": 2.0, "bonds_to_insulator_cations": 0.25, "bonds_along_the_face": 0.0, "share_with_under_four_bonds": 0.062}, "largest_force_left_ev_angstrom": 0.047, "quench_ps": 13.8, "structure_from_learned_potential": {"lattice_angstrom": [[11.347, 0.0, 0.0], [0.0, 11.347, 0.0], [0.0, 0.0, 32.001]], "sites_fractional": [["Al", 0.9987, 0.0381, 0.4421], ["Ga", 0.2405, 0.2204, 0.4403], ["Al", 0.0289, 0.54, 0.4571], ["Ga", 0.2408, 0.736, 0.4473], ["Al", 0.5406, 0.0036, 0.4492], ["Ga", 0.7225, 0.2361, 0.4294], ["Al", 0.546, 0.5296, 0.4654], ["Ga", 0.721, 0.7506, 0.4395], ["As", 0.1274, 0.3844, 0.4061], ["As", 0.3855, 0.1091, 0.4009], ["As", 0.116, 0.8785, 0.4055], ["As", 0.377, 0.6185, 0.4035], ["As", 0.6031, 0.3902, 0.402], ["As", 0.8736, 0.1312, 0.391], ["As", 0.6205, 0.8812, 0.393], ["As", 0.8761, 0.6258, 0.4047], ["Al", 0.009, 0.2626, 0.3551], ["Ga", 0.2501, 0.9943, 0.3569], ["Al", 0.997, 0.7497, 0.3575], ["Ga", 0.2511, 0.503, 0.3575], ["Al", 0.4938, 0.2496, 0.356], ["Ga", 0.7498, 0.9982, 0.3513], ["Al", 0.4908, 0.7456, 0.3558], ["Ga", 0.7509, 0.5002, 0.3574], ["As", 0.1246, 0.125, 0.3103], ["As", 0.3754, 0.375, 0.3103], ["As", 0.1246, 0.625, 0.3103], ["As", 0.3754, 0.875, 0.3103], ["As", 0.6246, 0.125, 0.3103], ["As", 0.8754, 0.375, 0.3103], ["As", 0.6246, 0.625, 0.3103], ["As", 0.8754, 0.875, 0.3103], ["Al", 0.0, 0.0, 0.2659], ["Ga", 0.25, 0.25, 0.2659], ["Al", 0.0, 0.5, 0.2659], ["Ga", 0.25, 0.75, 0.2659], ["Al", 0.5, 0.0, 0.2659], ["Ga", 0.75, 0.25, 0.2659], ["Al", 0.5, 0.5, 0.2659], ["Ga", 0.75, 0.75, 0.2659], ["As", 0.1246, 0.375, 0.2216], ["As", 0.3754, 0.125, 0.2216], ["As", 0.1246, 0.875, 0.2216], ["As", 0.3754, 0.625, 0.2216], ["As", 0.6246, 0.375, 0.2216], ["As", 0.8754, 0.125, 0.2216], ["As", 0.6246, 0.875, 0.2216], ["As", 0.8754, 0.625, 0.2216], ["Al", 0.0, 0.25, 0.1773], ["Ga", 0.25, 0.0, 0.1773], ["Al", 0.0, 0.75, 0.1773], ["Ga", 0.25, 0.5, 0.1773], ["Al", 0.5, 0.25, 0.1773], ["Ga", 0.75, 0.0, 0.1773], ["Al", 0.5, 0.75, 0.1773], ["Ga", 0.75, 0.5, 0.1773], ["As", 0.1246, 0.125, 0.133], ["As", 0.3754, 0.375, 0.133], ["As", 0.1246, 0.625, 0.133], ["As", 0.3754, 0.875, 0.133], ["As", 0.6246, 0.125, 0.133], ["As", 0.8754, 0.375, 0.133], ["As", 0.6246, 0.625, 0.133], ["As", 0.8754, 0.875, 0.133], ["Al", 0.0028, 0.9999, 0.0883], ["Ga", 0.2513, 0.2467, 0.089], ["Al", 0.0027, 0.5004, 0.0881], ["Ga", 0.2509, 0.7464, 0.0883], ["Al", 0.5046, 0.001, 0.0882], ["Ga", 0.7504, 0.2483, 0.0875], ["Al", 0.5092, 0.4978, 0.0878], ["Ga", 0.7519, 0.7454, 0.0869], ["As", 0.1292, 0.373, 0.0454], ["As", 0.3849, 0.1329, 0.0439], ["As", 0.1217, 0.8698, 0.0429], ["As", 0.3909, 0.632, 0.0455], ["As", 0.636, 0.3769, 0.041], ["As", 0.8845, 0.13, 0.0443], ["As", 0.6281, 0.8757, 0.0432], ["As", 0.8836, 0.6241, 0.0415], ["Al", 0.0026, 0.2596, 0.9968], ["Ga", 0.2911, 0.9642, 0.0127], ["Al", 0.9863, 0.7625, 0.9933], ["Ga", 0.2812, 0.4832, 0.0098], ["Al", 0.4971, 0.2695, 0.9956], ["Ga", 0.7774, 0.9838, 0.0041], ["Al", 0.4908, 0.7714, 0.9956], ["Ga", 0.7948, 0.4699, 0.9966], ["O", 0.1052, 0.0425, 0.6203], ["O", 0.3642, 0.5592, 0.7297], ["O", 0.341, 0.6262, 0.5753], ["Al", 0.3686, 0.1115, 0.7801], ["Al", 0.9388, 0.7556, 0.6747], ["Ti", 0.3295, 0.6925, 0.7577], ["O", 0.3515, 0.2353, 0.4838], ["O", 0.1518, 0.5092, 0.5458], ["O", 0.9429, 0.9101, 0.5725], ["O", 0.68, 0.4977, 0.4941], ["Al", 0.8114, 0.4106, 0.5032], ["Al", 0.697, 0.1453, 0.7521], ["O", 0.7828, 0.4195, 0.5571], ["Al", 0.6167, 0.1704, 0.5832], ["O", 0.4861, 0.9172, 0.4896], ["O", 0.6474, 0.2727, 0.6246], ["Ti", 0.4677, 0.5554, 0.8453], ["O", 0.2413, 0.8241, 0.5837], ["O", 0.041, 0.4237, 0.6987], ["O", 0.3843, 0.8721, 0.9823], ["Al", 0.5905, 0.8882, 0.5982], ["O", 0.9477, 0.4655, 0.4925], ["O", 0.395, 0.8468, 0.7399], ["Al", 0.1116, 0.3539, 0.8842], ["Al", 0.0135, 0.1903, 0.6181], ["Al", 0.0591, 0.0088, 0.6768], ["O", 0.7689, 0.6595, 0.8135], ["O", 0.3593, 0.1827, 0.6382], ["Al", 0.9171, 0.6564, 0.5913], ["O", 0.5781, 0.6979, 0.9591], ["O", 0.153, 0.9679, 0.5343], ["O", 0.3386, 0.6972, 0.6615], ["Ti", 0.7705, 0.685, 0.7483], ["O", 0.8029, 0.6501, 0.5552], ["Al", 0.5455, 0.1232, 0.8322], ["O", 0.1706, 0.6862, 0.7642], ["Ti", 0.872, 0.3838, 0.908], ["O", 0.2273, 0.4918, 0.6445], ["O", 0.5926, 0.6258, 0.8722], ["O", 0.4857, 0.0178, 0.7959], ["O", 0.0298, 0.0247, 0.8119], ["O", 0.0165, 0.6591, 0.8368], ["O", 0.1163, 0.123, 0.4629], ["Al", 0.0738, 0.5123, 0.6538], ["Al", 0.7772, 0.1221, 0.4992], ["O", 0.5663, 0.6856, 0.4581], ["O", 0.1661, 0.231, 0.533], ["O", 0.7631, 0.2769, 0.9112], ["O", 0.3472, 0.2713, 0.7693], ["Ti", 0.5566, 0.8865, 0.7666], ["Al", 0.1621, 0.9931, 0.8387], ["Al", 0.3144, 0.912, 0.5408], ["O", 0.1841, 0.9939, 0.7118], ["O", 0.9064, 0.3641, 0.9745], ["O", 0.562, 0.1935, 0.9572], ["Ti", 0.1699, 0.6954, 0.8341], ["Al", 0.1296, 0.5933, 0.925], ["O", 0.7953, 0.2694, 0.482], ["O", 0.8123, 0.955, 0.8638], ["Al", 0.411, 0.4958, 0.5542], ["O", 0.2161, 0.6229, 0.8803], ["O", 0.5382, 0.5595, 0.6619], ["O", 0.1832, 0.3045, 0.8371], ["O", 0.5505, 0.4832, 0.5775], ["O", 0.9979, 0.2527, 0.8942], ["O", 0.8181, 0.0698, 0.6323], ["Al", 0.498, 0.3351, 0.7725], ["Ti", 0.0687, 0.1012, 0.5226], ["O", 0.5944, 0.2158, 0.7878], ["Al", 0.3989, 0.049, 0.6148], ["O", 0.5124, 0.3261, 0.7181], ["O", 0.8516, 0.8053, 0.7171], ["O", 0.7739, 0.7685, 0.9002], ["O", 0.0544, 0.6967, 0.9529], ["Ti", 0.8513, 0.9234, 0.9203], ["O", 0.9737, 0.0017, 0.7269], ["O", 0.839, 0.7113, 0.6359], ["Ti", 0.1847, 0.6598, 0.5419], ["O", 0.4526, 0.8614, 0.5712], ["O", 0.6694, 0.9831, 0.7399], ["Al", 0.8958, 0.5722, 0.8236], ["Al", 0.8326, 0.0188, 0.5813], ["O", 0.3444, 0.0596, 0.5617], ["Al", 0.8797, 0.0079, 0.8191], ["O", 0.2337, 0.0475, 0.7925], ["Al", 0.7717, 0.2039, 0.6542], ["O", 0.3974, 0.0903, 0.7222], ["O", 0.5969, 0.7017, 0.5374], ["O", 0.9903, 0.9879, 0.9131], ["O", 0.9189, 0.0526, 0.4908], ["Al", 0.84, 0.4216, 0.6076], ["O", 0.2498, 0.3091, 0.9099], ["O", 0.4242, 0.3864, 0.6473], ["O", 0.722, 0.5014, 0.6296], ["O", 0.7539, 0.034, 0.9466], ["O", 0.3169, 0.7743, 0.5053], ["O", 0.7651, 0.5197, 0.9401], ["O", 0.8169, 0.0954, 0.7814], ["O", 0.8753, 0.8636, 0.978], ["Al", 0.578, 0.4245, 0.6296], ["Ti", 0.3754, 0.7596, 0.6116], ["O", 0.8613, 0.4553, 0.8567], ["O", 0.6212, 0.7473, 0.7515], ["O", 0.3957, 0.3788, 0.9798], ["O", 0.5124, 0.2299, 0.5498], ["Ti", 0.7438, 0.8055, 0.8393], ["O", 0.1872, 0.8469, 0.8456], ["O", 0.1456, 0.4544, 0.7719], ["O", 0.8371, 0.8708, 0.7933], ["Al", 0.3324, 0.9543, 0.7025], ["O", 0.1308, 0.646, 0.4806], ["Al", 0.0624, 0.1236, 0.9171], ["O", 0.5564, 0.042, 0.6091], ["Ti", 0.0822, 0.8986, 0.5948], ["O", 0.3208, 0.3654, 0.5705], ["Al", 0.7361, 0.7804, 0.535], ["O", 0.4323, 0.5176, 0.5016], ["O", 0.056, 0.7112, 0.5734], ["O", 0.127, 0.3068, 0.6106], ["O", 0.4004, 0.1761, 0.8392], ["O", 0.0402, 0.6386, 0.6868], ["O", 0.0851, 0.1631, 0.9681], ["O", 0.1073, 0.216, 0.7542], ["O", 0.8868, 0.2913, 0.6303], ["O", 0.7358, 0.1181, 0.5517], ["O", 0.967, 0.5168, 0.6124], ["O", 0.0316, 0.8638, 0.6537], ["Al", 0.3394, 0.4222, 0.9304], ["Ti", 0.3609, 0.2146, 0.5373], ["Al", 0.1981, 0.3151, 0.7832], ["Al", 0.2801, 0.2115, 0.8681], ["O", 0.1869, 0.091, 0.8814], ["Al", 0.8334, 0.9477, 0.7432], ["O", 0.3622, 0.661, 0.8122], ["O", 0.7225, 0.8971, 0.571], ["O", 0.2457, 0.5266, 0.9548], ["Al", 0.0983, 0.0552, 0.7588], ["Al", 0.6689, 0.1558, 0.9219], ["O", 0.5846, 0.7641, 0.6309], ["Ti", 0.0609, 0.5546, 0.7415], ["Al", 0.0941, 0.2787, 0.7037], ["Ti", 0.6765, 0.6462, 0.9199], ["O", 0.7404, 0.6066, 0.7038], ["O", 0.7384, 0.2051, 0.706], ["Ti", 0.3811, 0.5441, 0.6733], ["O", 0.605, 0.8511, 0.8224], ["O", 0.7731, 0.8241, 0.4859], ["O", 0.4204, 0.4673, 0.8877], ["O", 0.3651, 0.9301, 0.6489], ["Ti", 0.3962, 0.2418, 0.695], ["O", 0.2459, 0.3021, 0.6905], ["O", 0.5099, 0.4548, 0.8054], ["O", 0.0316, 0.1686, 0.6741], ["O", 0.6234, 0.1012, 0.8751], ["Al", 0.6729, 0.5494, 0.5484], ["Al", 0.6805, 0.6445, 0.6525], ["O", 0.919, 0.5693, 0.7663], ["Al", 0.4909, 0.7633, 0.5007], ["O", 0.966, 0.1417, 0.5663], ["Al", 0.2777, 0.3364, 0.632], ["Al", 0.1617, 0.3631, 0.5602], ["O", 0.6588, 0.1003, 0.4624], ["O", 0.0456, 0.4715, 0.9082]]}, "structure_after_r2scan": {"lattice_angstrom": [[11.347, 0.0, 0.0], [0.0, 11.347, 0.0], [0.0, 0.0, 32.001]], "sites_fractional": [["Al", 0.995, 0.0351, 0.4407], ["Ga", 0.2374, 0.2188, 0.4398], ["Al", 0.0238, 0.5332, 0.4549], ["Ga", 0.2357, 0.7302, 0.4451], ["Al", 0.53, 0.9978, 0.4505], ["Ga", 0.7163, 0.2296, 0.4292], ["Al", 0.5446, 0.5248, 0.4633], ["Ga", 0.7205, 0.7483, 0.4389], ["As", 0.1263, 0.3818, 0.4056], ["As", 0.3819, 0.1067, 0.401], ["As", 0.1145, 0.8761, 0.405], ["As", 0.3742, 0.6147, 0.4028], ["As", 0.6022, 0.386, 0.4015], ["As", 0.8689, 0.1288, 0.3907], ["As", 0.616, 0.8789, 0.394], ["As", 0.8737, 0.6246, 0.4044], ["Al", 0.0063, 0.2603, 0.3551], ["Ga", 0.2479, 0.9926, 0.3562], ["Al", 0.9954, 0.748, 0.3569], ["Ga", 0.2492, 0.5002, 0.3565], ["Al", 0.4919, 0.2467, 0.3557], ["Ga", 0.7459, 0.995, 0.3513], ["Al", 0.4889, 0.7435, 0.3555], ["Ga", 0.7499, 0.4984, 0.3569], ["As", 0.1246, 0.125, 0.3103], ["As", 0.3754, 0.375, 0.3103], ["As", 0.1246, 0.625, 0.3103], ["As", 0.3754, 0.875, 0.3103], ["As", 0.6246, 0.125, 0.3103], ["As", 0.8754, 0.375, 0.3103], ["As", 0.6246, 0.625, 0.3103], ["As", 0.8754, 0.875, 0.3103], ["Al", 0.0, 0.0, 0.2659], ["Ga", 0.25, 0.25, 0.2659], ["Al", 0.0, 0.5, 0.2659], ["Ga", 0.25, 0.75, 0.2659], ["Al", 0.5, 0.0, 0.2659], ["Ga", 0.75, 0.25, 0.2659], ["Al", 0.5, 0.5, 0.2659], ["Ga", 0.75, 0.75, 0.2659], ["As", 0.1246, 0.375, 0.2216], ["As", 0.3754, 0.125, 0.2216], ["As", 0.1246, 0.875, 0.2216], ["As", 0.3754, 0.625, 0.2216], ["As", 0.6246, 0.375, 0.2216], ["As", 0.8754, 0.125, 0.2216], ["As", 0.6246, 0.875, 0.2216], ["As", 0.8754, 0.625, 0.2216], ["Al", 0.0, 0.25, 0.1773], ["Ga", 0.25, 0.0, 0.1773], ["Al", 0.0, 0.75, 0.1773], ["Ga", 0.25, 0.5, 0.1773], ["Al", 0.5, 0.25, 0.1773], ["Ga", 0.75, 0.0, 0.1773], ["Al", 0.5, 0.75, 0.1773], ["Ga", 0.75, 0.5, 0.1773], ["As", 0.1246, 0.125, 0.133], ["As", 0.3754, 0.375, 0.133], ["As", 0.1246, 0.625, 0.133], ["As", 0.3754, 0.875, 0.133], ["As", 0.6246, 0.125, 0.133], ["As", 0.8754, 0.375, 0.133], ["As", 0.6246, 0.625, 0.133], ["As", 0.8754, 0.875, 0.133], ["Al", 0.0032, 0.999, 0.0879], ["Ga", 0.2519, 0.2455, 0.0892], ["Al", 0.0028, 0.4995, 0.0878], ["Ga", 0.251, 0.7458, 0.0883], ["Al", 0.5049, 0.9995, 0.088], ["Ga", 0.7506, 0.2476, 0.0877], ["Al", 0.5094, 0.4969, 0.0875], ["Ga", 0.7523, 0.7446, 0.0871], ["As", 0.1271, 0.369, 0.045], ["As", 0.3833, 0.1298, 0.0434], ["As", 0.1205, 0.8669, 0.0421], ["As", 0.3891, 0.6298, 0.0447], ["As", 0.6348, 0.3736, 0.0401], ["As", 0.8823, 0.1281, 0.0435], ["As", 0.6266, 0.8715, 0.0425], ["As", 0.8817, 0.6221, 0.0408], ["Al", 0.0005, 0.2564, 0.9961], ["Ga", 0.2891, 0.9622, 0.0116], ["Al", 0.9851, 0.7592, 0.9928], ["Ga", 0.2792, 0.4793, 0.0098], ["Al", 0.4953, 0.2636, 0.9954], ["Ga", 0.775, 0.9807, 0.0038], ["Al", 0.4883, 0.7682, 0.9948], ["Ga", 0.7933, 0.4672, 0.9961], ["O", 0.1041, 0.0365, 0.6183], ["O", 0.3642, 0.5539, 0.7283], ["O", 0.3326, 0.6216, 0.5736], ["Al", 0.3659, 0.1045, 0.779], ["Al", 0.9408, 0.7493, 0.6736], ["Ti", 0.3271, 0.6856, 0.7562], ["O", 0.3509, 0.232, 0.4834], ["O", 0.1475, 0.5019, 0.5423], ["O", 0.943, 0.9086, 0.5686], ["O", 0.6765, 0.4923, 0.4932], ["Al", 0.8071, 0.4042, 0.5019], ["Al", 0.6942, 0.1396, 0.7508], ["O", 0.7818, 0.4155, 0.556], ["Al", 0.6146, 0.1635, 0.5826], ["O", 0.4659, 0.9103, 0.4913], ["O", 0.6463, 0.2665, 0.6236], ["Ti", 0.461, 0.5467, 0.8452], ["O", 0.2379, 0.8254, 0.5798], ["O", 0.041, 0.4171, 0.697], ["O", 0.3825, 0.8693, 0.9814], ["Al", 0.5945, 0.8807, 0.6014], ["O", 0.9435, 0.4571, 0.4901], ["O", 0.3928, 0.8396, 0.7384], ["Al", 0.1086, 0.348, 0.8837], ["Al", 0.0132, 0.1855, 0.6165], ["Al", 0.0574, 0.0028, 0.6751], ["O", 0.7709, 0.6547, 0.8125], ["O", 0.3589, 0.178, 0.6351], ["Al", 0.9178, 0.6483, 0.5894], ["O", 0.575, 0.6931, 0.9579], ["O", 0.1554, 0.9657, 0.5297], ["O", 0.3402, 0.6915, 0.6597], ["Ti", 0.7722, 0.6796, 0.7477], ["O", 0.8014, 0.6459, 0.5539], ["Al", 0.5425, 0.1175, 0.831], ["O", 0.1692, 0.6805, 0.761], ["Ti", 0.8686, 0.3795, 0.9076], ["O", 0.2271, 0.4858, 0.6436], ["O", 0.5869, 0.6174, 0.8706], ["O", 0.4847, 0.0119, 0.7941], ["O", 0.0264, 0.0187, 0.8101], ["O", 0.0213, 0.6462, 0.8343], ["O", 0.1116, 0.1224, 0.4611], ["Al", 0.0738, 0.5061, 0.6524], ["Al", 0.7731, 0.1147, 0.4981], ["O", 0.5665, 0.681, 0.4568], ["O", 0.1664, 0.2251, 0.5318], ["O", 0.7601, 0.2723, 0.9105], ["O", 0.3434, 0.2637, 0.7687], ["Ti", 0.5557, 0.8802, 0.7648], ["Al", 0.1582, 0.9877, 0.8372], ["Al", 0.3216, 0.9084, 0.5346], ["O", 0.1808, 0.9863, 0.7106], ["O", 0.9053, 0.3622, 0.9731], ["O", 0.5576, 0.1907, 0.9554], ["Ti", 0.1736, 0.6879, 0.8338], ["Al", 0.1277, 0.5891, 0.9249], ["O", 0.7883, 0.2626, 0.4816], ["O", 0.8101, 0.9477, 0.8625], ["Al", 0.4089, 0.4939, 0.5533], ["O", 0.2182, 0.6231, 0.8813], ["O", 0.5402, 0.5531, 0.6611], ["O", 0.1803, 0.2981, 0.8364], ["O", 0.5485, 0.4795, 0.5765], ["O", 0.9946, 0.2476, 0.8933], ["O", 0.817, 0.0635, 0.6313], ["Al", 0.4928, 0.3289, 0.7713], ["Ti", 0.0672, 0.0968, 0.5209], ["O", 0.5901, 0.21, 0.7862], ["Al", 0.3968, 0.0415, 0.613], ["O", 0.5067, 0.3201, 0.7168], ["O", 0.8514, 0.799, 0.7156], ["O", 0.767, 0.763, 0.8989], ["O", 0.0502, 0.6933, 0.9515], ["Ti", 0.8471, 0.918, 0.92], ["O", 0.9705, 0.9967, 0.725], ["O", 0.8447, 0.7007, 0.6349], ["Ti", 0.1813, 0.6524, 0.5384], ["O", 0.4554, 0.8511, 0.574], ["O", 0.6675, 0.9771, 0.7379], ["Al", 0.8964, 0.5643, 0.8225], ["Al", 0.8313, 0.0143, 0.5801], ["O", 0.3471, 0.0514, 0.5595], ["Al", 0.8763, 0.0024, 0.8179], ["O", 0.2306, 0.0408, 0.7909], ["Al", 0.7709, 0.1977, 0.6532], ["O", 0.394, 0.0838, 0.7205], ["O", 0.5941, 0.6966, 0.5367], ["O", 0.9858, 0.983, 0.9115], ["O", 0.9163, 0.049, 0.4895], ["Al", 0.8394, 0.4149, 0.6064], ["O", 0.2456, 0.3012, 0.9095], ["O", 0.4238, 0.382, 0.6452], ["O", 0.723, 0.4944, 0.6289], ["O", 0.7506, 0.0299, 0.9454], ["O", 0.3128, 0.761, 0.5042], ["O", 0.7616, 0.5157, 0.9389], ["O", 0.8131, 0.089, 0.7801], ["O", 0.8726, 0.8598, 0.977], ["Al", 0.578, 0.4194, 0.6284], ["Ti", 0.361, 0.7597, 0.609], ["O", 0.8586, 0.4494, 0.8558], ["O", 0.6225, 0.742, 0.7499], ["O", 0.3931, 0.3734, 0.9799], ["O", 0.5106, 0.2251, 0.5495], ["Ti", 0.7416, 0.8004, 0.8384], ["O", 0.1855, 0.8412, 0.8424], ["O", 0.1468, 0.4473, 0.77], ["O", 0.835, 0.8656, 0.7917], ["Al", 0.329, 0.9473, 0.7015], ["O", 0.126, 0.6406, 0.4781], ["Al", 0.0584, 0.1182, 0.9163], ["O", 0.5547, 0.0355, 0.609], ["Ti", 0.0799, 0.8939, 0.5924], ["O", 0.3187, 0.3633, 0.5689], ["Al", 0.7325, 0.7764, 0.5346], ["O", 0.4322, 0.5229, 0.501], ["O", 0.0553, 0.7059, 0.5714], ["O", 0.1268, 0.3012, 0.609], ["O", 0.3969, 0.1679, 0.8383], ["O", 0.0419, 0.6323, 0.6855], ["O", 0.0808, 0.1589, 0.967], ["O", 0.1046, 0.21, 0.7527], ["O", 0.8857, 0.2849, 0.6292], ["O", 0.733, 0.1113, 0.5509], ["O", 0.968, 0.5086, 0.6105], ["O", 0.0301, 0.859, 0.6516], ["Al", 0.3347, 0.4139, 0.9308], ["Ti", 0.3594, 0.2096, 0.5368], ["Al", 0.195, 0.3074, 0.7825], ["Al", 0.2772, 0.205, 0.8676], ["O", 0.1822, 0.0852, 0.88], ["Al", 0.8312, 0.9419, 0.7417], ["O", 0.3548, 0.6518, 0.8114], ["O", 0.7216, 0.8916, 0.5711], ["O", 0.2414, 0.5194, 0.9545], ["Al", 0.095, 0.0486, 0.7574], ["Al", 0.6657, 0.1512, 0.9209], ["O", 0.6035, 0.7626, 0.6351], ["Ti", 0.0614, 0.5484, 0.7401], ["Al", 0.0933, 0.2722, 0.7022], ["Ti", 0.6711, 0.6396, 0.9188], ["O", 0.7443, 0.5972, 0.704], ["O", 0.7359, 0.1996, 0.7048], ["Ti", 0.3829, 0.5403, 0.6715], ["O", 0.6027, 0.8437, 0.8206], ["O", 0.7667, 0.8242, 0.4857], ["O", 0.4134, 0.457, 0.8868], ["O", 0.3588, 0.9253, 0.6477], ["Ti", 0.3949, 0.2334, 0.6924], ["O", 0.2449, 0.2931, 0.6882], ["O", 0.5029, 0.4487, 0.8042], ["O", 0.0315, 0.1623, 0.6723], ["O", 0.623, 0.0978, 0.8734], ["Al", 0.6708, 0.5452, 0.5472], ["Al", 0.6865, 0.6379, 0.6526], ["O", 0.9196, 0.561, 0.7652], ["Al", 0.4852, 0.7479, 0.4992], ["O", 0.9642, 0.139, 0.565], ["Al", 0.2776, 0.3326, 0.63], ["Al", 0.1598, 0.3577, 0.5585], ["O", 0.6512, 0.0924, 0.4627], ["O", 0.0449, 0.4683, 0.9063]]}, "definitions": "The barrier for holes is the channel's valence edge less the insulator's, and that for electrons is the insulator's conduction edge less the channel's. By our own rule, the glass's valence edge passes over one filled level for every 20 anions, which in oxides usually puts it 0.2 to 0.7 eV under the highest, and with nitrogen can put it further. Its conduction edge passes over up to as many empty levels that are spread over fewer than ten atoms.", "run_times": ["r²SCAN and HSE06 on the channel's crystal in our DFT code (8 atoms): 41 s on 16 vCPUs (AMD EPYC).", "melt, quench and vibrations of the glass with PET-MAD, 6 runs (114 atoms): 2,612 to 3,048 s each on 4 vCPUs (AMD EPYC).", "r²SCAN relaxation of the glass in our DFT code, 6 runs (114 atoms): 104 to 600 s each on 16 vCPUs (AMD EPYC, Intel Xeon).", "levels of the glass in our DFT code, once with HSE06 and twice with dielectric-dependent PBE0, 6 runs (114 atoms): 201 to 953 s each on 16 vCPUs (AMD EPYC).", "melt and quench of the insulator on the channel with PET-MAD, 10 runs (251 atoms): 577 to 1,556 s each on 16 vCPUs (AMD EPYC, Intel Xeon).", "r²SCAN relaxation of the stack in our DFT code, 10 runs (251 atoms): 213 to 813 s each on 16 vCPUs (AMD EPYC, Intel Xeon)."]}